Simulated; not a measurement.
{"material": "amorphous In₀.₆Al₀.₄O₁.₅ on GaN", "family": "amorphous insulators on GaN and silicon carbide", "design": {"channel": "GaN", "host": "In", "guest": "Al", "share": 0.4, "nitrogen": 0}, "what": "one cell of amorphous In₀.₆Al₀.₄O₁.₅", "formula": "Al19In29O72", "method": "Quenched from the melt with the learned potential PET-MAD, which also gave the vibrations, and relaxed with its cell in r²SCAN (our DFT code). The gap with vibrations is from one snapshot, so its difference from the gap at rest is noisy. A gap is at Γ. It passes over one filled level for every 20 anions, and up to as many empty ones that are spread over fewer than ten atoms. The optical permittivity is from r²SCAN in VASP.", "check_against_measurements": {"summary": "Barriers for holes were compared with 18 photoemission values from three groups, mostly of simple oxides on GaN. A change of insulator within one group's values was 0.63 eV off, against 1.03 eV for predicting no change, but among the metal oxides alone it was hardly better than predicting no change. Barriers for electrons failed the same check (1.6 eV off, no better than no change), and oxynitrides, the interface's own dipole and the other properties are unchecked.", "properties": {"barrier for holes": {"bar": "missed, with an error in a change of 0.63 eV, where 0.5 was allowed and predicting no change gives 1.03", "least_change_taken_as_resolved": "0.65 eV"}}, "failed": {"barrier for electrons": "an error in a change of 1.63 eV, against a bar of 0.50 and 1.60 for predicting no change"}}, "known_limit": "Against 12 measured cases on GaN and SiC, ten of this method's conduction edges were within about 0.8 eV, as often high as low. MgO's was about 3 eV too low, and that of an oxide of Al and Ti 1.5 eV too high. So a change in the barrier for electrons between insulators was no better than predicting none.", "caveats": ["By our own rule, a cell is partly crystallised if its cations' strongest Bragg peak is over half a perfect crystal's. Glassy ones have 0.15 to 0.4 of it, and some lie between.", "The hybrid's gaps of these glasses can miss those of real films by about 2 eV either way. Silica's is 9.9 eV against a measured 8.9 (Afanas'ev and Stesmans, 2000), and MgO's barriers on GaN are 2.3 eV for holes and 0.1 for electrons, against a measured 1.2 and 2.8 (Supardan and colleagues, 2019)."], "quench_ps": 13.8, "partly_crystallised": false, "density_g_cm3": 5.407, "optical_permittivity_zz": 3.674, "gap_ev": {"r2scan": 1.895, "hse06": 2.909, "dielectric_dependent_pbe0": 3.848, "dielectric_dependent_pbe0_with_vibrations": 3.637}, "cations": {"Al": {"anions_around": 4.316, "median_bond_angstrom": 1.783}, "In": {"anions_around": 5.483, "median_bond_angstrom": 2.155}}, "largest_force_left_ev_angstrom": 0.037, "structure_from_learned_potential": {"lattice_angstrom": [[11.57, 0.0, 0.0], [0.0, 11.57, 0.0], [0.0, 0.0, 11.57]], "sites_fractional": [["O", 0.825, 0.9844, 0.4248], ["O", 0.2606, 0.8824, 0.5353], ["O", 0.0738, 0.7703, 0.4457], ["O", 0.6069, 0.3721, 0.8431], ["O", 0.3658, 0.0513, 0.7857], ["In", 0.2707, 0.5387, 0.2336], ["Al", 0.0261, 0.8868, 0.7913], ["O", 0.2149, 0.6445, 0.0888], ["O", 0.8076, 0.6679, 0.8242], ["In", 0.5933, 0.2189, 0.9592], ["O", 0.226, 0.1726, 0.9264], ["O", 0.473, 0.0099, 0.2747], ["In", 0.7718, 0.0226, 0.8198], ["O", 0.8986, 0.452, 0.7162], ["Al", 0.8327, 0.4713, 0.5802], ["O", 0.0968, 0.4918, 0.5644], ["Al", 0.9621, 0.3161, 0.1959], ["O", 0.9923, 0.2606, 0.8346], ["O", 0.2882, 0.3607, 0.1949], ["In", 0.3657, 0.6621, 0.9879], ["Al", 0.6456, 0.3356, 0.4802], ["In", 0.0424, 0.128, 0.9565], ["Al", 0.2222, 0.5189, 0.6467], ["In", 0.6832, 0.8442, 0.3495], ["Al", 0.4424, 0.1106, 0.1578], ["O", 0.6049, 0.5727, 0.726], ["O", 0.8581, 0.6898, 0.0689], ["O", 0.254, 0.8456, 0.2837], ["Al", 0.2388, 0.765, 0.422], ["O", 0.6214, 0.7296, 0.5134], ["In", 0.2194, 0.2257, 0.314], ["O", 0.3248, 0.7964, 0.8845], ["O", 0.3998, 0.7386, 0.4618], ["In", 0.6869, 0.1981, 0.2306], ["O", 0.3182, 0.1366, 0.4415], ["Al", 0.8376, 0.7648, 0.9357], ["In", 0.0785, 0.3961, 0.9176], ["O", 0.9611, 0.0247, 0.8218], ["O", 0.28, 0.1398, 0.166], ["O", 0.8425, 0.6256, 0.5725], ["In", 0.8141, 0.5494, 0.3339], ["In", 0.7184, 0.7175, 0.6702], ["In", 0.5174, 0.4016, 0.6824], ["In", 0.2894, 0.8143, 0.7051], ["O", 0.4381, 0.56, 0.1358], ["In", 0.6011, 0.9298, 0.0277], ["O", 0.0182, 0.5634, 0.9186], ["O", 0.0981, 0.075, 0.33], ["O", 0.2242, 0.3524, 0.4483], ["O", 0.5791, 0.9419, 0.4611], ["In", 0.7952, 0.3081, 0.789], ["O", 0.8241, 0.4355, 0.9226], ["In", 0.2804, 0.9694, 0.9326], ["Al", 0.8898, 0.5419, 0.8384], ["In", 0.0536, 0.7005, 0.0416], ["O", 0.0581, 0.3217, 0.3119], ["O", 0.1996, 0.4515, 0.7787], ["O", 0.6804, 0.1963, 0.4223], ["O", 0.0396, 0.276, 0.0685], ["O", 0.812, 0.1483, 0.6787], ["In", 0.4164, 0.8553, 0.2159], ["Al", 0.5005, 0.0099, 0.7332], ["O", 0.9727, 0.8108, 0.6693], ["In", 0.7574, 0.4829, 0.0763], ["O", 0.3855, 0.302, 0.7823], ["O", 0.2472, 0.3898, 0.9843], ["O", 0.4965, 0.3218, 0.5177], ["O", 0.6049, 0.0969, 0.1037], ["O", 0.2009, 0.668, 0.6586], ["O", 0.0044, 0.8246, 0.1759], ["In", 0.9442, 0.1402, 0.3989], ["O", 0.4251, 0.5283, 0.8779], ["O", 0.627, 0.5916, 0.9962], ["O", 0.9932, 0.2595, 0.5247], ["In", 0.9502, 0.8813, 0.5031], ["Al", 0.3647, 0.3974, 0.4733], ["O", 0.7155, 0.369, 0.613], ["O", 0.5449, 0.7342, 0.2764], ["Al", 0.5006, 0.8279, 0.5329], ["O", 0.8656, 0.2023, 0.2438], ["O", 0.731, 0.8775, 0.1784], ["O", 0.1257, 0.9847, 0.0325], ["O", 0.763, 0.1819, 0.9141], ["O", 0.4122, 0.9815, 0.0607], ["Al", 0.061, 0.3832, 0.4591], ["Al", 0.5711, 0.6491, 0.1375], ["O", 0.5848, 0.0333, 0.8602], ["In", 0.4778, 0.3825, 0.1852], ["Al", 0.2903, 0.1816, 0.7836], ["Al", 0.3226, 0.4183, 0.8579], ["Al", 0.2769, 0.2585, 0.0602], ["O", 0.3644, 0.4833, 0.6003], ["O", 0.0235, 0.0359, 0.5507], ["O", 0.7359, 0.9038, 0.6752], ["In", 0.2042, 0.048, 0.5415], ["Al", 0.582, 0.5277, 0.8694], ["O", 0.9094, 0.4495, 0.4483], ["O", 0.749, 0.8835, 0.9371], ["In", 0.712, 0.0493, 0.5597], ["O", 0.1694, 0.9267, 0.7811], ["O", 0.8321, 0.7327, 0.3311], ["O", 0.9838, 0.8044, 0.9111], ["O", 0.5464, 0.1001, 0.6183], ["O", 0.4337, 0.2425, 0.0462], ["Al", 0.8571, 0.7891, 0.1884], ["In", 0.1303, 0.9516, 0.2074], ["O", 0.8909, 0.4501, 0.1924], ["O", 0.186, 0.1687, 0.6763], ["O", 0.424, 0.471, 0.3511], ["In", 0.5257, 0.6072, 0.4104], ["O", 0.6648, 0.4762, 0.423], ["O", 0.679, 0.5718, 0.2124], ["In", 0.0298, 0.6569, 0.5802], ["In", 0.0019, 0.1661, 0.6794], ["In", 0.4911, 0.1113, 0.43], ["O", 0.4692, 0.8677, 0.6758], ["O", 0.6454, 0.3384, 0.1137], ["O", 0.2211, 0.6187, 0.3753], ["O", 0.5024, 0.772, 0.0663], ["O", 0.5013, 0.2236, 0.2718]]}, "structure_after_r2scan": {"lattice_angstrom": [[11.509, -0.229, -0.046], [-0.229, 11.384, -0.178], [-0.046, -0.178, 11.714]], "sites_fractional": [["O", 0.8149, 0.9846, 0.4263], ["O", 0.2637, 0.8835, 0.5356], ["O", 0.0745, 0.7671, 0.4501], ["O", 0.6146, 0.371, 0.8433], ["O", 0.3634, 0.0447, 0.786], ["In", 0.2695, 0.5385, 0.2281], ["Al", 0.0183, 0.8835, 0.7882], ["O", 0.2195, 0.6518, 0.0884], ["O", 0.8051, 0.6632, 0.8264], ["In", 0.5971, 0.2216, 0.9618], ["O", 0.2249, 0.1673, 0.9242], ["O", 0.4835, 0.0099, 0.2704], ["In", 0.7693, 0.0214, 0.8207], ["O", 0.8999, 0.4539, 0.7188], ["Al", 0.8383, 0.4652, 0.582], ["O", 0.098, 0.4887, 0.5687], ["Al", 0.9621, 0.3183, 0.1976], ["O", 0.9969, 0.2607, 0.8329], ["O", 0.2861, 0.3574, 0.1913], ["In", 0.3667, 0.6629, 0.9843], ["Al", 0.6414, 0.337, 0.4747], ["In", 0.038, 0.1267, 0.9547], ["Al", 0.2243, 0.5177, 0.6532], ["In", 0.6806, 0.8576, 0.344], ["Al", 0.4429, 0.1095, 0.1568], ["O", 0.603, 0.5714, 0.7283], ["O", 0.8601, 0.6901, 0.0692], ["O", 0.2539, 0.852, 0.2873], ["Al", 0.2371, 0.7647, 0.4193], ["O", 0.62, 0.7286, 0.5154], ["In", 0.2196, 0.2285, 0.3118], ["O", 0.3258, 0.7959, 0.8831], ["O", 0.3967, 0.7355, 0.4565], ["In", 0.6855, 0.2036, 0.2311], ["O", 0.3173, 0.1329, 0.432], ["Al", 0.832, 0.7643, 0.9402], ["In", 0.0799, 0.401, 0.9226], ["O", 0.9572, 0.0232, 0.8177], ["O", 0.2768, 0.1333, 0.1646], ["O", 0.84, 0.6205, 0.5672], ["In", 0.8168, 0.5536, 0.3433], ["In", 0.7203, 0.7134, 0.6693], ["In", 0.5203, 0.3956, 0.6823], ["In", 0.2893, 0.8233, 0.7057], ["O", 0.4415, 0.5582, 0.1378], ["In", 0.5975, 0.9308, 0.0247], ["O", 0.0299, 0.5729, 0.9161], ["O", 0.097, 0.0758, 0.3345], ["O", 0.2224, 0.3481, 0.4532], ["O", 0.5732, 0.9431, 0.4627], ["In", 0.8021, 0.307, 0.7966], ["O", 0.8393, 0.4376, 0.93], ["In", 0.2752, 0.9678, 0.9347], ["Al", 0.8969, 0.5461, 0.8414], ["In", 0.0597, 0.7147, 0.0392], ["O", 0.0599, 0.3238, 0.3116], ["O", 0.2022, 0.4506, 0.7826], ["O", 0.6751, 0.1941, 0.4204], ["O", 0.0377, 0.2776, 0.0693], ["O", 0.8116, 0.1521, 0.6828], ["In", 0.4142, 0.8513, 0.2158], ["Al", 0.4996, 0.0123, 0.7341], ["O", 0.9627, 0.8069, 0.6646], ["In", 0.7674, 0.4929, 0.0801], ["O", 0.3862, 0.2978, 0.7819], ["O", 0.2513, 0.3881, 0.9842], ["O", 0.4923, 0.3201, 0.5148], ["O", 0.6048, 0.0991, 0.1014], ["O", 0.2013, 0.6682, 0.6665], ["O", 0.0096, 0.8273, 0.1799], ["In", 0.9388, 0.1354, 0.3967], ["O", 0.4314, 0.5266, 0.8818], ["O", 0.634, 0.593, 0.9995], ["O", 0.9906, 0.2565, 0.5245], ["In", 0.9362, 0.8663, 0.4925], ["Al", 0.3637, 0.399, 0.4764], ["O", 0.7114, 0.3722, 0.606], ["O", 0.5444, 0.7377, 0.2757], ["Al", 0.4993, 0.825, 0.5336], ["O", 0.8642, 0.2007, 0.2443], ["O", 0.7375, 0.8777, 0.1777], ["O", 0.1191, 0.9832, 0.0317], ["O", 0.7681, 0.1821, 0.92], ["O", 0.4072, 0.9767, 0.0624], ["Al", 0.0613, 0.3811, 0.4592], ["Al", 0.5762, 0.6517, 0.1381], ["O", 0.583, 0.0353, 0.8617], ["In", 0.4798, 0.3846, 0.187], ["Al", 0.2875, 0.1734, 0.7809], ["Al", 0.3249, 0.4149, 0.8579], ["Al", 0.2778, 0.2554, 0.0584], ["O", 0.3658, 0.483, 0.6058], ["O", 0.0142, 0.0273, 0.5452], ["O", 0.7317, 0.9036, 0.6752], ["In", 0.195, 0.0445, 0.5248], ["Al", 0.588, 0.5289, 0.8707], ["O", 0.9092, 0.4446, 0.4485], ["O", 0.7428, 0.8813, 0.9358], ["In", 0.7082, 0.0506, 0.5638], ["O", 0.1636, 0.9224, 0.7857], ["O", 0.8377, 0.7467, 0.3409], ["O", 0.9776, 0.8076, 0.911], ["O", 0.5461, 0.1057, 0.6241], ["O", 0.434, 0.2392, 0.0467], ["Al", 0.8604, 0.7894, 0.1929], ["In", 0.1407, 0.9615, 0.2045], ["O", 0.8948, 0.4547, 0.1992], ["O", 0.1862, 0.1603, 0.6706], ["O", 0.4171, 0.4702, 0.3528], ["In", 0.5272, 0.6083, 0.4046], ["O", 0.6588, 0.4703, 0.4051], ["O", 0.6903, 0.5884, 0.2144], ["In", 0.0346, 0.656, 0.5831], ["In", 0.0026, 0.1623, 0.6762], ["In", 0.4899, 0.1108, 0.4291], ["O", 0.4707, 0.8664, 0.6753], ["O", 0.6495, 0.3446, 0.116], ["O", 0.2094, 0.6172, 0.3652], ["O", 0.5054, 0.7708, 0.0672], ["O", 0.4999, 0.227, 0.2694]]}, "run_times": ["r²SCAN and HSE06 on the channel's crystal in our DFT code (4 atoms): 11 s on 16 vCPUs (Intel Xeon).", "melt, quench and vibrations of the glass with PET-MAD, 6 runs (120 atoms): 2,015 to 5,563 s each on 4 vCPUs (AMD EPYC).", "r²SCAN relaxation of the glass in our DFT code, 6 runs (120 atoms): 135 to 402 s each on 16 vCPUs (Intel Xeon).", "levels of the glass in our DFT code, once with HSE06 and twice with dielectric-dependent PBE0, 6 runs (120 atoms): 400 to 632 s each on 16 vCPUs (Intel Xeon).", "melt and quench of the insulator on the channel with PET-MAD, 10 runs (302 atoms): 809 to 1,799 s each on 16 vCPUs (AMD EPYC, Intel Xeon).", "r²SCAN relaxation of the stack in our DFT code, 10 runs (392 atoms): 377 to 898 s each on 16 vCPUs (Intel Xeon)."]}